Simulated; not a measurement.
{"formula": "Cs", "space_group": "Fm-3m", "property": "sound speeds, the Debye temperature, and rough estimates of the thermal conductivity", "method": {"name": "Christoffel's equation for sound, starting from the crystal as relaxed in BLYP", "program": "dft", "run_in": "BLYP", "by_quantity": ["Debye temperature, longitudinal speed of sound, transverse speed of sound: BLYP, from the elastic constants"], "in_general": "The elastic constants, from strained cells in the ground state's own method, give the speeds and the Debye temperature. Cahill's model gives the conductivity of a glass, and Slack's formula a rough one for the crystal, with no scattering calculated and the anharmonicity guessed from Poisson's ratio. In our test on 51 measured crystals, with r²SCAN's elastic constants, Slack's was typically off by a factor of 2.6, either way. The ground state's own program gives the stresses. Our own scripts fit the elastic constants to them, and apply the published formulas."}, "structure": {"cell": {"a": 7.938}, "sites": [["Cs", "4a", 0, 0, 0]], "relaxed_in": "BLYP", "starting_structure": "a calculated one from the Materials Project"}, "values": {"longitudinal_sound_speed_of_a_polycrystal_in_km/s": 1.13, "shear_sound_speed_of_a_polycrystal_in_km/s": 0.53, "Debye_mean_of_the_sound_speeds_in_km/s": 0.59, "highest_sound_speed_in_any_direction_in_km/s": 1.2, "lowest_sound_speed_in_any_direction_in_km/s": 0.41, "acoustic_impedance_of_a_polycrystal_in_MRayl": 2.0, "Debye_temperature_from_the_elastic_constants_in_K": 35, "least_lattice_thermal_conductivity_at_300_K_by_Cahill's_model_in_W/(m_K)": 0.05, "lattice_thermal_conductivity_at_300_K_by_Slack's_formula_in_W/(m_K)": null}, "notes_on_the_results": {"notes": ["Sound, from the elastic constants by the DFT code's BLYP: in a polycrystal 1.13 km/s lengthwise and 0.53 in shear, from a bulk modulus of 1.6 GPa, a shear modulus of 0.5 GPa and a density of 1.76 g/cm³. Its acoustic impedance is 2.0 MRayl.", "The three waves' speeds in km/s are 1.07, 0.63 and 0.63 along a. Over all directions they range from 0.41 to 1.20.", "Debye temperature: 35 K, from a mean speed of 0.59 km/s, which is over the single crystal's directions and weights the slowest waves most.", "Cahill's model gives 0.05 W/(m K) at 300 K for the conductivity that its lattice would have as a glass, which is roughly the least that it could have.", "In BLYP it is a metal, whose electrons carry and scatter heat, so Slack's estimate is left out."]}, "run_times": {"this_calculation": ["BLYP relaxation in a fixed cell for the elastic constants, 2 runs (1 atom, 15×15×15 k-mesh, 1 step): 8 s each on 4 vCPUs (AMD EPYC)."]}}